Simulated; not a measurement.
{"formula": "In2ZrF11", "space_group": "Ibam", "property": "effective masses", "method": {"name": "r²SCAN without spin–orbit coupling or phonons, as the bare bands' conductivity masses, averaged over each edge's carriers at 300 K", "program": "The DFT code and BoltzTraP2 26.3.1"}, "notes": ["A carrier's mass is the harmonic mean over directions.", "The distance to the next band is the least at one k-point, among the states within 0.1 eV of the edge.", "A density-of-states mass is that of one band with both spins which would hold as many carriers.", "Spin–orbit coupling on its heavy atoms can change the masses markedly.", "The moments are held in their order, which a real crystal may have lost at 300 K. Another order, even of nearly the same energy, can halve or double a heavy mass.", "Values are capped at 50 mₑ. A heavier mass is only rough, and the interpolation's noise can make it far too light.", "Coordinates of k are in the reciprocal axes of the conventional cell.", "The remaining notes are on the crystal's structure and ground state.", "Where the moments lie on non-metals, the gap in r²SCAN can be far narrower than a hybrid functional's.", "r²SCAN can choose the wrong magnetic order, or give one to a crystal that really has none."], "caution": "Some of these results are doubtful; see the notes after them.", "structure": {"cell": {"a": 7.8, "b": 9.807, "c": 10.315}, "sites": [["In", "8j", 0.1659, 0.3049, 0], ["Zr", "4a", 0, 0, 0.25], ["F", "4d", 0.5, 0, 0], ["F", "8j", 0.1066, 0.6899, 0], ["F", "16k", 0.0978, 0.1665, 0.1453], ["F", "16k", 0.2089, 0.0734, 0.364]], "relaxed_in": "r²SCAN", "starting_structure": "a calculated one from the Alexandria database"}, "values": {"electron_mass_mₑ": 31, "electron_masses_by_direction_mₑ": {"along b": 14, "along c": "over 50", "along a": "over 50"}, "electron_density_of_states_mass_mₑ": 14, "effective_density_of_conduction_states_at_300_K_per_cm3": 1.3e+21, "conduction_bottom_at": "near k = (0.06, 0.39, 0)", "distance_to_the_next_conduction_band_of_its_spin_eV": 0.0, "distance_to_the_conduction_bottom_of_the_other_spin_eV": 4.39, "hole_mass_mₑ": 12, "hole_masses_by_direction_mₑ": {"along c": 9.4, "along a": 10, "along b": 20}, "hole_density_of_states_mass_mₑ": 5.7, "effective_density_of_valence_states_at_300_K_per_cm3": 3.4e+20, "valence_top_at": "zone-boundary point k = (0, 0, 1)", "distance_to_the_next_valence_band_of_its_spin_eV": 0.0, "distance_to_the_valence_top_of_the_other_spin_eV": 0.04}, "ground_state": {"method": "r²SCAN", "program": "dft", "energy_above_hull_meV_per_atom": 81, "magnetic_order": "ferromagnetic", "kind_of_order_is_decided_in_this_method": false}, "notes_on_the_results": {"notes": ["Electrons, whose edge lies at a point near k = (0.06, 0.39, 0): 13.6 mₑ along b, 78 along c and 96 along a, with a harmonic mean of 31.0. Their density-of-states mass, that of one band with both spins which would hold as many carriers as all their valleys do, is 13.9 mₑ. At the edge's own wavevector, the next band of its spin lies 0.05 eV higher. Among the states within 0.1 eV of the edge, that vertical distance falls to zero. The other spin's edge lies about 4.39 eV higher.", "The gap of these bands, 1.35 eV, is well under HSE06's, 3.02, so their edges may be other states than the real ones, or have other shapes.", "The remaining notes are on the crystal's structure and ground state.", "The magnetic order is undecided, since the lowest states are too close to rank with confidence."], "on_the_method": {"known_error": "We have no test on magnets or on bands as narrow as its electrons' and holes', whose masses depend strongly on the functional, and whose real carriers often hop as small polarons."}}, "run_times": {"this_property": ["r²SCAN single point with band energies, 5 runs (28 atoms, 96 k-points, spin-polarised): from 19 s (bands at 1 k-point) to 82 s (bands at 320 k-points) on 16 vCPUs (AMD EPYC), summing to 4.2 min.", "BoltzTraP2, band interpolation and Boltzmann transport (28 atoms, 24 bands, 151 irreducible k-points): 7 s on 4 vCPUs (AMD EPYC).", "Together these used 68 vCPU-minutes."]}}